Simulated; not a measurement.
{"formula": "Ba3GeSe4", "space_group": "Pmn2_1", "property": "effective masses", "method": {"name": "r²SCAN+rVV10 without spin–orbit coupling or phonons, as the bare bands' conductivity masses, averaged over each edge's carriers at 300 K", "program": "The DFT code and BoltzTraP2 26.3.1", "known_error": "In our tests against HSE06 with spin–orbit coupling, r²SCAN's mean masses were 8% off for the electrons of 12 semiconductors and 13% off for the holes of nine, which were mostly too light."}, "notes": ["A carrier's mass is the harmonic mean over directions.", "The distance to the next band is the least at one k-point, among the states within 0.1 eV of the edge.", "Spin–orbit coupling splits a degenerate valence top, and can make the holes' density-of-states mass lighter.", "Coordinates of k are in the reciprocal axes of the conventional cell.", "The remaining notes are on the crystal's structure and ground state.", "The gap in r²SCAN+rVV10 is typically 20 to 30% too narrow, by our tests."], "values": {"electron_mass_mₑ": 0.47, "electron_masses_by_direction_mₑ": {"along c": 0.31, "along b": 0.31, "along a": 49}, "electron_density_of_states_mass_mₑ": 1.5, "effective_density_of_conduction_states_at_300_K_per_cm3": 4.5e+19, "conduction_bottom_at": "zone-boundary point k = (0.5, 0.5, 0.5)", "distance_to_the_next_conduction_band_eV": 0.0, "hole_mass_mₑ": 1.5, "hole_masses_by_direction_mₑ": {"along a": 0.74, "along b": 2.8, "along c": 3.0}, "hole_density_of_states_mass_mₑ": 2.8, "effective_density_of_valence_states_at_300_K_per_cm3": 1.2e+20, "valence_top_at": "zone-boundary point k = (0.5, 0.5, 0.5)", "distance_to_the_next_valence_band_eV": 0.0}, "structure": {"cell": {"a": 12.84, "b": 6.528, "c": 6.527}, "sites": [["Ba", "2a", 0, 0.2437, 0], ["Ba", "4b", 0.25, 0.2484, 0.4942], ["Ge", "2a", 0, 0.7837, 0.4587], ["Se", "2a", 0, 0.1672, 0.4966], ["Se", "2a", 0, 0.7482, 0.0749], ["Se", "4b", 0.244, 0.7489, 0.4927]], "relaxed_in": "r²SCAN+rVV10", "starting_structure": "a calculated one from the Alexandria database"}, "ground_state": {"method": "r²SCAN+rVV10", "program": "dft", "energy_above_hull_meV_per_atom": 90, "magnetic_order": "none"}, "notes_on_the_results": {"notes": ["Two bands meet at the conduction bottom, to within 5 meV.", "Two bands meet at the valence top, to within 5 meV."]}, "run_times": {"this_property": ["r²SCAN+rVV10 single point with band energies, 6 runs (16 atoms, 18 k-points): from 14 s (bands at 27 k-points) to 90 s (bands at 320 k-points) on 16 vCPUs (AMD EPYC), summing to 6.2 min.", "r²SCAN+rVV10 single point with band energies (16 atoms, 18 k-points, bands at 1 k-point): 21 s on 4 vCPUs (AMD EPYC).", "BoltzTraP2, band interpolation and Boltzmann transport (16 atoms, 11 bands, 653 irreducible k-points): 16 s on 4 vCPUs (AMD EPYC).", "Together these used 1.7 vCPU-hours."]}}